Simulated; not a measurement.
{"formula": "BaRu2Ge2", "space_group": "I4/mmm", "property": "electric field gradients and quadrupole couplings", "method": {"name": "r²SCAN", "program": "dft", "known_error": "In our tests on 74 crystals, 83 quadrupole couplings of various elements lay typically 10% from the measured ones, and within 25% four times in five, though small ones can be far off."}, "notes": ["The gradients are for atoms at rest. Vzz is the tensor's principal value of largest size. A coupling is the size of eQVzz/h, for the isotope's tabulated quadrupole moment Q (Stone, IAEA, INDC(NDS)-0833, 2021)."], "caution": "Some of these results are doubtful; see the notes after them.", "values": {"sites": {"Ba": {"Vzz_1e21_V_per_m2": -16.3, "asymmetry": 0.0, "Vzz_axis": "along c (towards a neighbouring Ge)", "isotope": "137Ba", "quadrupole_coupling_size_MHz": 92.8, "highest_NQR_line_MHz": 46.4}, "Ru": {"Vzz_1e21_V_per_m2": 7.07, "asymmetry": 0.0, "isotope": "101Ru", "quadrupole_coupling_size_MHz": 78.6, "highest_NQR_line_MHz": 23.6}, "Ge": {"Vzz_1e21_V_per_m2": 10.4, "asymmetry": 0.0, "isotope": "73Ge", "quadrupole_coupling_size_MHz": 49.4, "highest_NQR_line_MHz": 8.24}}}, "structure": {"cell": {"a": 4.374, "c": 11.131}, "sites": [["Ba", "2a", 0, 0, 0], ["Ru", "4d", 0, 0.5, 0.25], ["Ge", "4e", 0, 0, 0.3436]], "relaxed_in": "r²SCAN", "starting_structure": "a calculated one from the Alexandria database"}, "ground_state": {"method": "r²SCAN", "program": "dft", "energy_above_hull_meV_per_atom": 26, "magnetic_order": "none"}, "notes_on_the_results": {"notes": ["At Ru and Ge, a coarser mesh of k-points may change the gradient by up to a quarter, or by 0.04 × 10²¹ V/m² where it is small.", "The remaining notes are on the crystal's structure and ground state.", "The crystal lies 26 meV per atom above another structure of this formula, one from the Materials Project in space group Fddd."]}, "run_times": {"this_property": ["r²SCAN single point with electric field gradients, 2 runs (5 atoms): 16 s (1,728 k-points) and 30 s (4,000 k-points) on 4 vCPUs (AMD EPYC)."]}}